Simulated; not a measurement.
{"formula": "Ba2TiS4", "space_group": "Pnma", "property": "point defect", "of": {"defect": "interstitial Ba"}, "method": {"name": "r²SCAN+rVV10 supercell at one k-point, searched from several starting structures in PBEsol, corrected for its size, and set against HSE06's band edges", "program": "VASP 6.6.1, with our DFT code for the band edges and the permittivity, and pydefect 0.10.1 for the correction"}, "notes": ["Charges from +2 to 0 were calculated, in a supercell of 56 atoms whose images lie 11.4 Å apart. There, at one mean-value k-point, away from Γ, VASP relaxed six defect structures with PBEsol, and then, with r²SCAN+rVV10, the best at each charge that the defect held. A relaxation stops, often at its first step in the second functional, once it is predicted to gain under 4 meV more in the first or 8 meV in the second, and that gain is counted. One that runs out of steps may have up to 50 meV left. The size correction (after Kumagai and Oba) uses a static permittivity of 12 to 20 by axis.", "Only its likeliest places were calculated, so a lower one may have been missed. Only the nearest neighbours are listed, so longer bonds may be left out.", "The remaining notes are on the crystal's structure and ground state.", "The gap in r²SCAN+rVV10 is typically 20 to 30% too narrow, by our tests."], "caution": "Some of these results are doubtful; see the notes after them.", "structure": {"cell": {"a": 9.083, "b": 6.815, "c": 12.329}, "sites": [["Ba", "4c", 0.0246, 0.25, 0.1734], ["Ba", "4c", 0.367, 0.25, 0.9168], ["Ti", "4c", 0.2721, 0.25, 0.5737], ["S", "4c", 0.0187, 0.25, 0.9067], ["S", "4c", 0.1927, 0.25, 0.4009], ["S", "8d", 0.1672, 0.5096, 0.6503]], "relaxed_in": "r²SCAN+rVV10", "starting_structure": "a measured one from the Crystallography Open Database"}, "values": {"stable_charges": null, "transition_levels": null, "formation_energy_with_fermi_level_at_valence_band_top_eV": null, "formation_energy_with_fermi_level_in_mid_gap_eV": null}, "ground_state": {"method": "r²SCAN+rVV10", "program": "our DFT code", "energy_above_hull_meV_per_atom": 0, "magnetic_order": "none"}, "notes_on_the_results": {"notes": ["The band edges are HSE06's, by our DFT code, 3.0 eV apart. Aligned by the mean electrostatic potential, HSE06's valence-band top lies 0.33 eV below r²SCAN+rVV10's, and its conduction-band bottom 0.26 eV above r²SCAN+rVV10's, whose gap is 2.37 eV with the supercell's settings. Unless it is said below, a deep level stays put while those edges move, so its depth changes by that edge's shift.", "The defect's levels aren't settled, since at a charge of 0 the whole cell rearranged. Started from the same rearrangement, the perfect supercell gains nothing that matters in PBEsol, so the rearrangement is the defect's own, and reaches too far for this cell.", "The study goes on without counting those runs of the defect, so none of the numbers below is settled. That leaves no calculated state at a charge of 0, though one there may be stable. It may lie far lower, so any formation energy below may be far too high, and any charge beyond those that were calculated is a guess. As the Fermi level rises through the gap, the defect's charge goes from +2 to +1, then 0. (+2/+1) lies 2.11 eV above the valence-band top and 0.84 eV below the conduction-band bottom: its electron traps itself on a single Ti (one with 4 S neighbours). That comes from the closed shell's own orbital, counted from the band edge, which avoids the self-interaction that spreads such a carrier. This level moves with that edge, so HSE06's shift is no part of its depth. (+1/0) isn't settled: at a charge of 0, a state that holds its electron may be missing. It isn't known whether the defect can turn negative.", "At a charge of +2, it has 6 S at 2.91 to 3.54 Å and 1 Ba at 3.04 Å, and one Ba atom has moved 1.5 Å away from it. At a charge of +1 the defect has the trapped electron. 60% of its orbital is on one Ti, with 14% on one Ba nearby. The Ti's 4 bonds to S, of 2.14 to 2.30 Å, lengthen by between 0.01 and 0.06 Å. Farther out, one Ba at 3.09 Å moves most, by 0.21 Å.", "Formation energy, not settled: 3.13 eV with the Fermi level in mid-gap (0.17 eV at the valence-band top and 5.19 eV or less at the conduction-band bottom), under the conditions of growth that favour the defect most, with a chemical potential, counted from the element at 0 K, of −3.51 eV for Ba, in equilibrium with solid Ba₃TiS₅ from the Materials Project and solid BaTi₁₂S₁₆ (structure by analogy). Under the conditions that favour it least, it costs 1.47 eV more.", "At a charge of +1 the defect can capture a hole from the valence-band top, which frees 2.11 eV. Its luminescence isn't settled, since its levels aren't, so these numbers are only for information. The atoms then move, by 3.9 amu^½ Å in mass-weighted distance, and give 0.41 eV to phonons, so the emission peaks at 1.70 eV. Of that relaxation, 0.16 eV is the correction for the cell's size, mostly for the ions' polarisation beyond it. The motion and its forces are only those within the cell. By the forces that set off that motion, the phonons' mean energy is 34 meV, and so the Huang–Rhys factor is 12. That makes the band 0.28 eV wide at half its height in the cold, and 0.37 eV at 300 K. The two states' parabolas cross 1.8 eV up, which is the classical barrier to capture without light. Any error in HSE06's gap passes into these energies.", "At a charge of 0 at least one starting structure didn't settle, or rearranged the whole cell, and is left out.", "These further numbers aren't settled. A state at a charge of 0 isn't counted, since the whole cell rearranged. If it is counted, then by r²SCAN+rVV10's own states, at +2, +1 and 0, without the trapped one, (+1/0) lies 0.26 eV below the conduction-band bottom. A carrier in a wide orbital is counted from its band edge there, and moves with it from r²SCAN to HSE06. The energy of so spread an electron depends on the cell. At its one k-point, the perfect crystal's lowest empty level lies 0.16 eV above the conduction-band bottom.", "The remaining notes are on the crystal's structure and ground state.", "Learned potentials relaxed some other structures of this formula and put them higher, and DFT didn't calculate them, so one may still be lower."], "on_the_method": {"known_error": "This sort of defect wasn't checked systematically, but donors' levels deeper than 0.1 eV were 0.4 eV from measured ones on average, and anion vacancies' 0.6 eV; formation energies were 0.5 eV off for Schottky and Frenkel pairs, nearly all in halides, and a like calculation of neutral oxygen vacancies was 0.8 eV off."}}, "run_times": {"this_property": ["Our DFT code, r²SCAN single point (28 atoms, 18 k-points): 20 s on 4 vCPUs (AMD EPYC).", "Our DFT code, r²SCAN single point (28 atoms, 48 k-points): 13 s on 16 vCPUs (AMD EPYC).", "Our DFT code, r²SCAN single point with band energies, 2 runs (28 atoms, 18 k-points): 13 s (bands at 19 k-points) and 23 s (bands at 44 k-points) on 16 vCPUs (AMD EPYC).", "Our DFT code, HSE06 single point with band energies (28 atoms, 18 k-points, bands at 1 k-point): 3.7 min on 32 vCPUs (AMD EPYC).", "Our DFT code, r²SCAN single point with band energies (28 atoms, 32 k-points, bands at 4 k-points): 14 s on 16 vCPUs (AMD EPYC).", "Our DFT code, r²SCAN DFPT Γ-point phonons, permittivity and Born charges with their ground state (28 atoms, 24 k-points, further k-points of its own for the field's response): 1.8 min on 16 vCPUs (AMD EPYC).", "pydefect, finite-size charge corrections, 14 runs: 2 to 3 s each on 4 vCPUs (Intel Xeon), summing to 32 s.", "Its runs, timed or not, include those on the perfect crystal, and any on an element, but not those behind its hull of competing phases."]}}